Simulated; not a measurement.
{"formula": "KLi2AsSe4", "space_group": "I-42m", "property": "point defect", "of": {"defect": "F on Se's site"}, "method": {"name": "r²SCAN+rVV10 supercell at one k-point, searched from several starting structures in PBEsol, corrected for its size, and set against HSE06's band edges", "program": "VASP 6.6.1, with our DFT code for the band edges and the permittivity, and pydefect 0.10.1 for the correction", "known_error": "Twenty donors' levels were 0.15 eV from measured ones on average, but the seven deeper than 0.1 eV were 0.4 off and the worst 1.4, and localised holes were up to 0.8 eV too deep; formation energies were 0.5 eV off for Schottky and Frenkel pairs, nearly all in halides, and a like calculation of neutral oxygen vacancies was 0.8 eV off."}, "notes": ["Charges from +1 to −1 were calculated, in a supercell of 48 atoms whose images lie 10.9 Å apart. There, at one mean-value k-point, away from Γ, VASP relaxed eleven defect structures with PBEsol, and then, with r²SCAN+rVV10, the best at each charge that the defect held. A relaxation stops, often at its first step in the second functional, once it is predicted to gain under 4 meV more in the first or 8 meV in the second, and that gain is counted. One that runs out of steps may have up to 50 meV left. The size correction (after Kumagai and Oba) uses a static permittivity of 7.4 to 8.5 by axis.", "F₂ is taken as no richer than at 1000 K and 1 bar, and all else is at 0 K.", "Only the nearest neighbours are listed, so longer bonds may be left out.", "The remaining notes are on the crystal's structure and ground state.", "The gap in r²SCAN+rVV10 is typically 20 to 30% too narrow, by our tests."], "caution": "Some of these results are doubtful; see the notes after them.", "values": {"host_band_gap_eV": 1.79, "stable_charges": [1, 0, -1], "transition_levels": [{"charges": "+1/0", "above_valence_band_eV": null, "below_conduction_band_eV": null}, {"charges": "0/-1", "above_valence_band_eV": 1.11, "below_conduction_band_eV": 0.68, "kind": "hole localised at the defect"}], "formation_energy_with_fermi_level_at_valence_band_top_eV": {"+1": 1.15, "0": 1.55, "-1": 2.66}, "formation_energy_with_fermi_level_in_mid_gap_eV": 1.55, "growth_for_these_energies": {"favours_the_defect": "most", "chemical_potentials_from_elements_at_0_K_eV": {"F": -4.23, "Se": 0.0}, "in_equilibrium_with": ["solid K₃AsSe₄ from the Materials Project", "solid K₂LiAs₃Se₆ (structure by analogy)", "solid LiF from the Materials Project"]}, "unpaired_electrons": {"+1": 0, "0": 1, "-1": 0}}, "structure": {"cell": {"a": 6.912, "c": 8.443}, "sites": [["K", "2a", 0, 0, 0], ["Li", "4d", 0, 0.5, 0.25], ["As", "2b", 0, 0, 0.5], ["Se", "8i", 0.1954, 0.1954, 0.343]], "relaxed_in": "r²SCAN+rVV10", "starting_structure": "a calculated one from the Alexandria database"}, "ground_state": {"method": "r²SCAN+rVV10", "program": "our DFT code", "energy_above_hull_meV_per_atom": 0, "magnetic_order": "none"}, "notes_on_the_results": {"notes": ["Aligned by the mean electrostatic potential, HSE06's valence-band top lies 0.33 eV below r²SCAN+rVV10's, and its conduction-band bottom 0.31 eV above r²SCAN+rVV10's, whose gap is 1.16 eV with the supercell's settings. Unless it is said below, a deep level stays put while those edges move, so its depth changes by that edge's shift.", "The level (+1/0) isn't settled, since if the localised hole comes out too deep, it comes out too near the valence band. The crossing (+1/−1) doesn't depend on that, and lies 0.76 eV above the valence-band top. At the level (0/−1) the hole is localised on and around one As (one with 3 Se neighbours). Its energy is taken from the orbital that it empties, in the distorted cell with that orbital filled, since r²SCAN would spread it out, and moves with the valence-band top from r²SCAN to HSE06. In our tests holes that spread this far over their neighbours came out 0.2 to 0.3 eV too deep in a cell of the usual size.", "At a charge of +1, it has 1 As at 1.82 Å and 1 K at 3.45 Å, where Se had 1 As at 2.32 Å, 2 Li at 2.62 Å and 1 K at 3.26 Å (of which 2 Li are now 3.16 to 3.28 Å away), and lies 0.7 Å off the site. At a charge of −1, it has 2 Li at 1.78 Å and 1 K at 3.34 Å, where Se had 1 As at 2.32 Å, 2 Li at 2.62 Å and 1 K at 3.26 Å (of which 1 As is now 3.00 Å away), and lies 1.0 Å off the site, and 2 Li atoms have moved 0.8 Å towards the defect's site. At a charge of 0 the defect has the localised hole. 30% of its orbital is on one As, with 53% in all on three Se nearby. The As's 3 bonds to Se, of 2.40 Å, shorten by 0.08 Å. The As moves 0.27 Å relative to those neighbours.", "The following capture's numbers are only for information, and aren't settled, since the carrier is loosely trapped, and in GaN such a one's emission came out 0.8 eV too low. At a charge of 0 the defect can capture an electron from the conduction-band bottom, which frees 0.68 eV. The atoms then move, by 3.4 amu^½ Å in mass-weighted distance, and give 0.54 eV to phonons, so the emission peaks at 0.15 eV. Of that relaxation, 0.13 eV is the correction for the cell's size, mostly for the ions' polarisation beyond it. The motion and its forces are only those within the cell. By the forces that set off that motion, the phonons' mean energy is 29 meV, and so the Huang–Rhys factor is 18. That makes the band 0.30 eV wide at half its height in the cold, and 0.41 eV at 300 K. The two states' parabolas cross 0.01 eV up, which is the classical barrier to capture without light. Any error in HSE06's gap passes into these energies.", "These numbers aren't settled, and are only for information. Counted from the valence-band top, the runs put the level (+1/0) at 0.40 eV."]}, "run_times": {"this_property": ["Our DFT code, r²SCAN single point, 2 runs (8 atoms): 10 s (75 k-points) and 16 s (192 k-points) on 4 vCPUs (Intel Xeon).", "Our DFT code, r²SCAN single point with band energies, 3 runs (8 atoms): from 10 s (75 k-points, bands at 10 k-points) to 20 s (75 k-points, bands at 59 k-points) on 4 vCPUs (Intel Xeon), summing to 47 s.", "Our DFT code, HSE06 single point with band energies (8 atoms, 5×5×5 k-mesh, bands at 1 k-point): 72 s on 16 vCPUs (Intel Xeon).", "Our DFT code, r²SCAN DFPT Γ-point phonons, permittivity and Born charges with their ground state (8 atoms, 5×5×5 k-mesh, further k-points of its own for the field's response): 17 s on 16 vCPUs (AMD EPYC).", "pydefect, finite-size charge corrections, 14 runs: 2 s each on 4 vCPUs, summing to 28 s.", "Its runs, timed or not, include those on the perfect crystal, and any on an element, but not those behind its hull of competing phases."]}}